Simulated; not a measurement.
{"formula": "BaSnO3", "space_group": "Pm-3m", "property": "electric field gradients and quadrupole couplings", "method": {"name": "r²SCAN", "program": "dft", "known_error": "In our tests on 74 crystals, 83 quadrupole couplings of various elements lay typically 10% from the measured ones, and within 25% four times in five, though small ones can be far off."}, "notes": ["The gradients are for atoms at rest. Vzz is the tensor's principal value of largest size. A coupling is the size of eQVzz/h, for the isotope's tabulated quadrupole moment Q (Stone, IAEA, INDC(NDS)-0833, 2021).", "Spin–orbit coupling is left out, which can move the gradients at and beside Sn. In our tests it moved some heavy elements' by next to nothing, and Bi's in Bi₂Se₃ by over half.", "The remaining notes are on the crystal's structure and ground state.", "The gap of an oxide of Zn, Cd, In or tetravalent Sn in r²SCAN is often half the real one."], "structure": {"cell": {"a": 4.131}, "sites": [["Ba", "1a", 0, 0, 0], ["Sn", "1b", 0.5, 0.5, 0.5], ["O", "3c", 0, 0.5, 0.5]], "relaxed_in": "r²SCAN", "starting_structure": "a calculated one from the Open Quantum Materials Database"}, "values": {"sites": {"Ba": {"Vzz_1e21_V_per_m2": 0.0}, "Sn": {"Vzz_1e21_V_per_m2": 0.0}, "O": {"Vzz_1e21_V_per_m2": 10.5, "asymmetry": 0.0, "Vzz_axis": "along ⟨100⟩ (towards a neighbouring Sn)", "isotope": "17O", "quadrupole_coupling_size_MHz": 6.52, "highest_NQR_line_MHz": 1.96}}}, "measured": ["The measured quadrupole coupling of its O atoms is 6.1 MHz, for ¹⁷O, by nuclear magnetic resonance (quoted by Kinyanjui et al., Journal of Materials Chemistry A, 2016)."], "ground_state": {"method": "r²SCAN", "program": "dft", "energy_above_hull_meV_per_atom": 0, "magnetic_order": "none"}, "notes_on_the_results": {"notes": ["Among the atoms of O, Vzz lies along 3 different directions.", "By Löwdin's projections, O's p orbital along the axis of Vzz holds 1.52 electrons, and the two across it 1.78 each on average. These counts move charge from anions to cations, so they compare only between sites with like neighbours, and to about 0.03 electron. In our tests such counts followed large changes of a gradient, but not always those of about 10%.", "The remaining notes are on the crystal's structure and ground state.", "The crystal's relaxation began in space group Pnma with 20 atoms in the primitive cell, and ended within 0.03 Å of the higher symmetry of space group Pm-3m."]}, "run_times": {"this_property": ["r²SCAN single point with electric field gradients (5 atoms, 9×9×9 k-mesh): 3 s on 4 vCPUs (AMD EPYC).", "r²SCAN single point (5 atoms, 9×9×9 k-mesh): 4 s on 4 vCPUs (AMD EPYC).", "Together these used 28 vCPU-seconds."]}}